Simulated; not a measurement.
{"formula": "CmSb3O9", "space_group": "Cmcm", "property": "Mössbauer parameters", "of": {"nucleus": "121Sb"}, "method": {"name": "r²SCAN", "program": "dft", "known_error": "In our tests its isomer shifts missed 16 measured ones by 0.5 mm/s on average, and its quadrupole couplings missed 83 measured ones of various elements, three of them Sb's, by 10% in the median."}, "notes": ["The parameters are for atoms at rest. Velocities are for the γ ray of 37.13 keV. The coupling is eQVzz, for the ground level's tabulated quadrupole moment Q of −543 mb (Stone, IAEA, INDC(NDS)-0833, 2021). A site's number counts its element's sites in the structure's order.", "The hyperfine field rests on the calculated magnetic order, leaves out its orbital and dipolar parts, and isn't given as a value. At Sb in Pd₂MnSb it was 15% too large (Phys. Rev. C 13, OSTI 7362589).", "The isomer shift is against InSb, from the density at the nucleus by a straight line that is fitted to the measured shifts of 16 sites. In our tests that line put InSb itself at +0.47 mm/s, and not at zero. How well it ranks similar crystals hasn't been tested.", "Spin–orbit coupling is left out, which can move the gradients at and beside Cm and Sb. In our tests it moved some heavy elements' by next to nothing, and Bi's in Bi₂Se₃ by over half.", "The gradients are those of the magnetic state, whose order, uneven filling of the orbitals or slight distortion can give a site a gradient or an asymmetry that the structure's symmetry forbids.", "Where the asymmetry is near 1, the signs and Vzz's axis say little.", "The remaining notes are on the crystal's structure and ground state.", "Nearly all the compounds of Cm from which the hull is built are copies of like elements' compounds, so a missing competing phase is likelier than usual.", "The gap in r²SCAN is typically 20 to 30% too narrow, by our tests.", "r²SCAN can choose the wrong magnetic order, or give one to a crystal that really has none."], "caution": "The crystal's structure or ground state is in some doubt; see the notes after the results.", "structure": {"cell": {"a": 6.561, "b": 8.837, "c": 11.656}, "sites": [["Cm", "4c", 0, 0.2525, 0.25], ["Sb", "4a", 0, 0, 0], ["Sb", "8f", 0, 0.3781, 0.5925], ["O", "4c", 0, 0.5533, 0.25], ["O", "8f", 0, 0.1629, 0.6173], ["O", "8f", 0, 0.3945, 0.0745], ["O", "16h", 0.1953, 0.1135, 0.1008]], "relaxed_in": "r²SCAN", "starting_structure": "a guess, made by putting other elements into another crystal's structure, with its cell estimated from like compounds, by learned potentials and a fit to DFT's volumes"}, "values": {"sites": {"Sb1": {"isomer_shift_mm_per_s": 8.17, "quadrupole_coupling_mm_per_s": -1.87, "Vzz_1e21_V_per_m2": 4.26, "asymmetry": 0.91, "Vzz_axis": "along a", "contact_hyperfine_field_T": null}, "Sb2": {"isomer_shift_mm_per_s": 8.48, "quadrupole_coupling_mm_per_s": -2.46, "Vzz_1e21_V_per_m2": 5.6, "asymmetry": 0.13, "Vzz_axis": "along a (towards a neighbouring O)", "contact_hyperfine_field_T": null}}, "mean_isomer_shift_mm_per_s": 8.38}, "ground_state": {"method": "r²SCAN", "program": "dft", "energy_above_hull_meV_per_atom": 0, "magnetic_order": "antiferromagnetic", "kind_of_order_is_decided_in_this_method": false}, "notes_on_the_results": {"notes": ["At Sb1 the calculation gives a contact hyperfine field of zero.", "At Sb2 the calculation gives a contact hyperfine field of size 1.3 T.", "By Löwdin's projections, Sb1's valence shell holds 0.99 s and 1.74 p electrons, of which the p orbital along the axis of Vzz holds 0.58 electrons, and the two across it 0.58 each on average; Sb2's valence shell holds 0.96 s and 1.75 p electrons, of which the p orbital along the axis of Vzz holds 0.60 electrons, and the two across it 0.58 each on average. These counts move charge from anions to cations, so they compare only between sites with like neighbours, and to about 0.03 electron. In our tests an imbalance of under 0.2 electron followed the gradient poorly. In a few test crystals an s electron was worth about −19 mm/s of shift, and a p electron +1.", "The remaining notes are on the crystal's structure and ground state.", "The magnetic order is undecided, since the lowest states are too close to rank with confidence.", "The gap depends on the order: in r²SCAN and on the same k-points, another state, with a net moment of 7.0 μB per formula unit, has a gap that is 0.09 eV narrower."]}, "run_times": {"this_property": ["r²SCAN single point with electric field gradients (26 atoms, 144 k-points, spin-polarised): 85 s on 16 vCPUs (Intel Xeon).", "r²SCAN single point (26 atoms, 144 k-points, spin-polarised): 1.9 min on 16 vCPUs (Intel Xeon).", "Together these used 53 vCPU-minutes."]}}